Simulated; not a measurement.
{"formula": "Sr3Ga2Al4", "space_group": "C2/m", "property": "electric field gradients and quadrupole couplings", "method": {"name": "r²SCAN", "program": "dft", "known_error": "In our tests on 74 crystals, 83 quadrupole couplings of various elements lay typically 10% from the measured ones, and within 25% four times in five, though small ones can be far off."}, "notes": ["The gradients are for atoms at rest. Vzz is the tensor's principal value of largest size. A coupling is the size of eQVzz/h, for the isotope's tabulated quadrupole moment Q (Stone, IAEA, INDC(NDS)-0833, 2021). A site's number counts its element's sites in the structure's order."], "caution": "Some of these results are doubtful; see the notes after them.", "structure": {"cell": {"a": 11.372, "b": 4.625, "c": 9.066, "beta": 104.42}, "sites": [["Sr", "2a", 0, 0, 0], ["Sr", "4i", 0.3676, 0, 0.3152], ["Ga", "4i", 0.3334, 0, 0.6756], ["Al", "4i", 0.1049, 0, 0.4311], ["Al", "4i", 0.2748, 0, 0.9386]], "relaxed_in": "r²SCAN", "starting_structure": "a calculated one from the Alexandria database"}, "values": {"sites": {"Sr1": {"Vzz_1e21_V_per_m2": -5.92, "asymmetry": 0.84, "isotope": "87Sr", "quadrupole_coupling_size_MHz": 43.7, "highest_NQR_line_MHz": 6.84}, "Sr2": {"Vzz_1e21_V_per_m2": 2.15, "asymmetry": 0.31, "isotope": "87Sr", "quadrupole_coupling_size_MHz": 15.8, "highest_NQR_line_MHz": 2.62}, "Ga": {"Vzz_1e21_V_per_m2": 4.79, "asymmetry": 0.29, "isotope": "69Ga", "quadrupole_coupling_size_MHz": 19.8, "highest_NQR_line_MHz": 10.0}, "Al1": {"Vzz_1e21_V_per_m2": 1.82, "asymmetry": 0.61, "Vzz_axis": "towards a neighbouring Ga", "isotope": "27Al", "quadrupole_coupling_size_MHz": 6.44, "highest_NQR_line_MHz": 1.82}, "Al2": {"Vzz_1e21_V_per_m2": 0.7, "asymmetry": 0.14, "Vzz_axis": "at 87° to its shortest bond (to Ga)", "isotope": "27Al", "quadrupole_coupling_size_MHz": 2.47, "highest_NQR_line_MHz": 0.739}}}, "ground_state": {"method": "r²SCAN", "program": "dft", "energy_above_hull_meV_per_atom": 51, "magnetic_order": "none"}, "notes_on_the_results": {"notes": ["By Löwdin's projections, Al1's p orbital along the axis of Vzz holds 0.62 electrons, and the two across it 0.72 each on average; Al2's p orbital along the axis of Vzz holds 0.83 electrons, and the two across it 0.74 each on average. These counts move charge from anions to cations, so they compare only between sites with like neighbours, and to about 0.03 electron. In our tests an imbalance of under 0.2 electron followed the gradient poorly.", "At Sr1, Sr2 and Ga, a coarser mesh of k-points may change the gradient by up to a quarter, or by 0.04 × 10²¹ V/m² where it is small.", "Where the asymmetry is near 1, Vzz's sign and axis say little."]}, "run_times": {"this_property": ["r²SCAN single point with electric field gradients, 2 runs (9 atoms): 11 s (800 k-points) and 24 s (1,800 k-points) on 16 vCPUs (AMD EPYC).", "r²SCAN single point (9 atoms, 450 k-points): 10 s on 16 vCPUs (AMD EPYC).", "Together these used 12 vCPU-minutes."]}}